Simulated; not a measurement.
{"formula": "KInPuCl5", "space_group": "P-1", "property": "Bader charges", "method": {"name": "r²SCAN+U (U = 1 eV on Pu), with Bader's analysis of the density", "program": "our DFT code", "known_error": "In our tests on over 100 crystals, our DFT code's and VASP's mean charges of an element differed by 0.01 e in the median, and by about 0.3 e at most, in perchlorates, where our DFT code's match a calculation with all the electrons."}, "notes": ["A Bader charge is not an oxidation state: in a salt it's usually smaller, and in an alloy it also counts how the atoms share the space.", "Our own script averages the atoms' charges, and gives any maximum of the density on a bond between two like atoms of a non-metal or metalloid to those atoms.", "The values leave out spin–orbit coupling.", "The remaining notes are on the crystal's structure and ground state.", "With spin–orbit coupling a gap in r²SCAN+U is usually too narrow, so it needn't be nearer the real one than the gap without.", "r²SCAN+U can choose the wrong magnetic order, or give one to a crystal that really has none."], "caution": "The crystal's structure or ground state is in some doubt; see the notes after the results.", "values": {"mean_charges_e": {"K": 0.88, "In": 0.8, "Pu": 2.06, "Cl": -0.75}, "mean_basin_volumes_Å3": {"K": 21.9, "In": 36.0, "Pu": 20.6, "Cl": 35.5}}, "structure": {"cell": {"a": 7.384, "b": 7.909, "c": 10.812, "alpha": 111.65, "beta": 90.01, "gamma": 111.13}, "sites": [["K", "2i", 0.3078, 0.6675, 0.1615], ["In", "2i", 0.3232, 0.6377, 0.6772], ["Pu", "1a", 0, 0, 0], ["Pu", "1b", 0, 0, 0.5], ["Cl", "2i", 0.0879, 0.677, 0.4254], ["Cl", "2i", 0.1071, 0.6853, 0.912], ["Cl", "2i", 0.1043, 0.0265, 0.2576], ["Cl", "2i", 0.3705, 0.2578, 0.0296], ["Cl", "2i", 0.37, 0.2624, 0.6174]], "relaxed_in": "r²SCAN+U (U = 1 eV on Pu)", "starting_structure": "a calculated one from the Alexandria database"}, "ground_state": {"method": "r²SCAN+U", "program": "our DFT code", "energy_above_hull_meV_per_atom": 47, "magnetic_order": "ferromagnetic", "kind_of_order_is_decided_in_this_method": false}, "notes_on_the_results": {"notes": ["The basins leave out 5% of the cell, where the density is under 0.001 electrons per bohr³.", "The remaining notes are on the crystal's structure and ground state.", "The ground state's moments on plutonium are the spins alone, without the orbital moments that spin–orbit coupling brings. The real moments on plutonium, and their order, may be quite different, or they may vanish.", "The magnetic order is undecided, since the lowest states are too close to rank with confidence."]}, "run_times": {"this_property": ["Our DFT code, r²SCAN+U single point with Bader charges (16 atoms, 80 k-points, spin-polarised): 3.0 min on 16 vCPUs (Intel Xeon)."]}}